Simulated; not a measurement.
{"material": "amorphous SiO₂/largely crystalline HfO₂ with an oxide layer of 75% In and 25% Ta", "family": "dipole layers between amorphous silica and largely crystalline hafnia", "design": {"dopant": "Ta", "codopant": "In", "share": 75}, "added_cations_1e14_per_cm2": {"In": 5.44, "Ta": 1.81}, "method": "Learned potentials made this structure. NEP89 quenched the two films, and PET-MAD relaxed them, and then, with every mass set to 25 u, melted the middle of the stack at 5000 K, held it at 3200 K for 4.5 ps, cooled it to 1400 K in 9 ps and then to 100 K, and relaxed it. r²SCAN at 500 eV (PAW, Γ point, dipole correction) then relaxed it for up to 12 steps, towards 0.12 eV/Å. Atoms tagged 0 stayed where the potentials put them, and those tagged 2 moved as one body. The undoped stacks' and crystalline oxides' values were calculated beforehand in the DFT code, with the same PAW files. A threshold shift is the vacuum step of a blank, which is the same stack with a layer of HfO₂, less this stack's.", "check_against_measurements": "This method missed its check: for six elements, differences between mean shifts were 0.32 V off, where 0.25 was allowed and predicting no change gives 0.44. That supports a large change's direction, and not its size. The other quantities are unchecked. No measured shift was compared for In.", "limits": "There is no silicon channel, gate metal or fixed charge, and the layer was put at the interface by hand. The potentials have no explicit long-range electrostatics. PET-MAD's energies favour large dipoles more than r²SCAN's do, so it probably exaggerates differences between layers. The slab's free faces can set its gap. The melt's height is fixed by an assumed volume for each oxide, which the added thickness mostly repeats.", "note": "This is one small glass. Its step scatters from glass to glass by 0.6 to 1.2 V, depending on the layer, so only the mean of many is a prediction. A state's shares are as the DFT code divides it among the atoms, and another division would give other shares.", "zero_of_the_shifts": "The blank only adds HfO₂ to HfO₂, which should shift nothing, yet its vacuum step lies 0.26 ± 0.05 V from that of the stack with no layer, for an unknown cause. So the zero of these shifts is unsure by about that much, and those from the blank were mostly more negative than the measured ones. This layer's mean shift is negative from the blank and positive from the stack with no layer, so the calculation doesn't show which way it moves a threshold.", "threshold_shift_of_all_cells_V": {"mean": -0.159, "standard_error": 0.066, "cells": 127, "mean_from_the_stack_with_no_layer": 0.106}, "r2SCAN": {"vacuum_step_hafnia_less_silica_eV": -1.928, "slab_gap_eV": 3.794, "highest_filled_state_shares": {"Si": 0.0, "O": 0.95, "Hf": 0.03, "In": 0.02, "Ta": 0.0}, "lowest_empty_state_shares": {"Si": 0.04, "O": 0.56, "Hf": 0.03, "In": 0.33, "Ta": 0.03}, "threshold_shift_V": -0.094, "largest_force_left_eV_per_angstrom": 0.07, "dopants": {"In": {"effective_coordination_number": 4.58, "oxygen_bond_angstrom": 2.102, "share_of_its_oxygens_on_Si": 0.52, "share_of_its_oxygens_on_Hf": 0.39}, "Ta": {"effective_coordination_number": 4.4, "oxygen_bond_angstrom": 1.902, "share_of_its_oxygens_on_Si": 0.7, "share_of_its_oxygens_on_Hf": 0.0}}, "Si_O_Si_bridges": 37, "oxygens_on_one_Si": 22, "O_O_bonds": 0}, "structure_from_the_learned_potentials": {"cell_angstrom": [10.5, 10.5, 29.0], "elements": "Si O Si O Si O Si Si O O O Si O Si O O O Si O O O O Si O Si O O O O Si O O O O O O Si Si Si Si Si O O O O O Si O O O O O O O O O Si O O O Si Si O O O Si O Si O O Si Si O O Hf Hf O O Hf O Hf O O O O Hf Hf O Hf O Hf O O Hf O O O O O Hf O Hf O O O O Hf O O O O Hf O O Hf O O Hf Hf O O Hf O Hf Hf O Hf O O O Hf O O O Hf O O O O O O Hf Hf O O In In O O O O In Ta O O O O In O O Ta O In O In O", "tags": "0101000011111101111111011001100100101110100001111000001000010100110100101212211221211221122211122111212111112212111122111222121212212212221212221111111111111111111111", "positions_angstrom": [[3.743, 9.258, 7.116], [6.233, 1.686, 10.574], [0.996, 9.025, 6.275], [3.792, 1.0, 10.358], [5.669, 6.847, 7.282], [3.729, 0.395, 7.33], [1.188, 6.043, 5.956], [9.689, 3.949, 5.724], [8.067, 5.25, 11.517], [0.45, 8.42, 16.368], [6.269, 10.258, 12.443], [8.658, 0.326, 8.862], [1.315, 7.549, 10.081], [0.925, 3.768, 10.857], [6.398, 7.084, 8.708], [1.707, 5.13, 11.336], [0.094, 3.09, 12.112], [4.528, 3.494, 12.471], [10.45, 4.389, 9.742], [8.34, 9.139, 8.511], [5.55, 8.06, 16.618], [1.676, 0.891, 12.156], [3.985, 4.706, 6.077], [6.375, 1.764, 16.756], [10.415, 4.495, 15.138], [5.349, 4.508, 5.151], [6.988, 3.467, 6.985], [1.729, 2.538, 10.155], [7.081, 9.928, 15.287], [10.188, 5.199, 8.39], [9.614, 4.097, 7.351], [9.108, 0.432, 10.385], [8.946, 6.193, 8.674], [3.477, 3.138, 6.315], [2.32, 7.358, 12.505], [4.702, 2.614, 8.397], [7.367, 0.436, 16.535], [8.55, 6.747, 11.855], [4.816, 2.208, 9.961], [4.295, 1.884, 7.012], [6.517, 1.331, 12.123], [2.595, 9.152, 5.967], [4.532, 5.652, 7.327], [8.241, 4.316, 5.019], [0.747, 9.041, 7.886], [4.441, 3.51, 10.842], [1.236, 6.715, 11.499], [8.093, 7.72, 10.644], [10.187, 6.801, 12.006], [8.18, 1.117, 5.98], [0.695, 7.567, 5.608], [9.844, 1.242, 7.99], [0.072, 10.287, 5.787], [0.232, 5.026, 5.138], [1.594, 10.214, 9.953], [2.716, 5.594, 5.552], [6.854, 4.629, 5.833], [5.634, 1.477, 6.2], [7.288, 1.22, 8.391], [6.527, 4.473, 16.707], [9.772, 1.103, 6.338], [4.479, 7.883, 15.469], [5.046, 8.304, 6.78], [3.22, 8.6, 8.509], [5.533, 2.304, 12.984], [7.988, 7.561, 9.035], [6.85, 6.189, 6.343], [1.729, 8.812, 9.15], [0.929, 5.877, 7.566], [10.278, 2.436, 5.54], [2.206, 1.041, 10.624], [7.044, 1.832, 6.895], [1.631, 10.325, 17.948], [3.013, 3.103, 21.969], [5.367, 1.483, 18.618], [1.764, 6.595, 23.555], [5.868, 4.85, 23.979], [5.121, 4.901, 12.934], [2.83, 10.146, 19.77], [0.618, 4.846, 23.981], [1.765, 3.098, 23.555], [4.163, 1.432, 20.312], [8.262, 3.097, 21.969], [6.87, 1.183, 19.971], [9.427, 6.721, 18.398], [9.676, 8.345, 22.451], [7.014, 3.098, 23.555], [4.016, 3.053, 18.211], [2.702, 3.122, 19.822], [0.62, 8.346, 23.975], [4.427, 8.35, 22.451], [5.542, 10.099, 22.165], [8.709, 1.303, 16.255], [5.246, 4.835, 18.196], [0.622, 5.81, 14.611], [0.62, 1.348, 23.978], [8.262, 6.601, 21.968], [9.445, 8.387, 20.33], [1.514, 4.91, 20.097], [5.414, 8.242, 18.602], [3.061, 4.851, 23.927], [8.133, 6.773, 19.901], [0.29, 6.594, 22.165], [3.075, 8.689, 15.654], [4.099, 4.857, 20.229], [1.685, 8.366, 19.743], [8.163, 10.097, 19.795], [6.932, 8.493, 19.944], [0.292, 3.098, 22.165], [3.011, 10.097, 21.967], [5.214, 8.092, 13.998], [9.677, 4.846, 22.452], [9.385, 1.35, 20.329], [8.995, 3.047, 18.271], [8.065, 3.289, 16.452], [4.412, 10.138, 18.458], [8.312, 1.351, 23.927], [1.763, 10.096, 23.552], [0.193, 8.362, 18.379], [1.704, 1.311, 20.101], [9.844, 4.623, 16.649], [9.677, 1.348, 22.451], [5.869, 1.348, 23.98], [7.013, 6.599, 23.554], [8.006, 2.916, 19.988], [3.062, 8.348, 23.925], [2.777, 6.539, 19.796], [3.061, 1.35, 23.92], [6.496, 6.286, 18.913], [8.308, 4.849, 23.923], [4.427, 4.849, 22.452], [9.131, 4.834, 20.233], [8.312, 8.348, 23.927], [8.261, 10.099, 21.97], [0.056, 4.844, 18.601], [5.541, 3.098, 22.166], [3.012, 6.598, 21.968], [5.87, 8.351, 23.978], [6.314, 3.463, 19.209], [0.288, 10.097, 22.165], [1.418, 6.348, 17.986], [4.429, 1.348, 22.449], [7.015, 10.098, 23.556], [5.541, 6.6, 22.164], [8.938, 3.949, 14.562], [8.625, 3.687, 12.531], [1.792, 6.859, 15.924], [8.034, 1.748, 12.585], [1.18, 3.162, 18.331], [7.703, 7.252, 13.164], [3.778, 6.36, 15.286], [9.919, 0.56, 12.274], [7.165, 9.056, 13.614], [8.819, 9.566, 13.127], [4.151, 8.277, 20.285], [3.053, 3.154, 13.049], [0.964, 3.268, 15.029], [0.21, 1.344, 18.56], [0.386, 0.647, 14.237], [4.063, 6.605, 18.243], [1.803, 1.973, 13.939], [7.027, 10.122, 17.923], [3.996, 6.493, 13.142], [9.586, 10.058, 18.368], [1.558, 10.118, 15.829], [2.867, 1.139, 15.136]]}, "structure_after_r2SCAN": {"cell_angstrom": [10.5, 10.5, 29.0], "elements": "Si O Si O Si O Si Si O O O Si O Si O O O Si O O O O Si O Si O O O O Si O O O O O O Si Si Si Si Si O O O O O Si O O O O O O O O O Si O O O Si Si O O O Si O Si O O Si Si O O Hf Hf O O Hf O Hf O O O O Hf Hf O Hf O Hf O O Hf O O O O O Hf O Hf O O O O Hf O O O O Hf O O Hf O O Hf Hf O O Hf O Hf Hf O Hf O O O Hf O O O Hf O O O O O O Hf Hf O O In In O O O O In Ta O O O O In O O Ta O In O In O", "tags": "0101000011111101111111011001100100101110100001111000001000010100110100101212211221211221122211122111212111112212111122111222121212212212221212221111111111111111111111", "positions_angstrom": [[3.743, 9.258, 7.116], [6.272, 1.833, 10.569], [0.996, 9.025, 6.275], [3.822, 1.161, 10.488], [5.669, 6.847, 7.282], [3.729, 0.395, 7.33], [1.188, 6.043, 5.956], [9.689, 3.949, 5.724], [7.996, 5.393, 11.613], [0.316, 8.834, 16.453], [6.284, 10.48, 12.498], [8.654, 0.317, 8.849], [1.28, 7.738, 10.156], [0.978, 3.928, 10.888], [6.398, 7.084, 8.708], [1.699, 5.325, 11.348], [0.172, 3.285, 12.18], [4.533, 3.696, 12.433], [10.453, 4.447, 9.77], [8.344, 9.142, 8.468], [5.372, 8.439, 16.707], [1.602, 1.003, 12.15], [3.985, 4.706, 6.077], [6.185, 2.068, 16.833], [10.312, 4.824, 15.186], [5.349, 4.508, 5.151], [6.988, 3.467, 6.985], [1.78, 2.692, 10.195], [6.982, 10.255, 15.339], [10.188, 5.199, 8.39], [9.614, 4.097, 7.351], [9.093, 0.407, 10.381], [8.946, 6.193, 8.674], [3.477, 3.138, 6.315], [2.217, 7.547, 12.603], [4.702, 2.614, 8.397], [7.201, 0.757, 16.612], [8.476, 6.901, 11.895], [4.841, 2.334, 9.981], [4.295, 1.884, 7.012], [6.561, 1.54, 12.124], [2.595, 9.152, 5.967], [4.532, 5.652, 7.327], [8.241, 4.316, 5.019], [0.747, 9.041, 7.886], [4.515, 3.693, 10.801], [1.18, 6.891, 11.557], [8.069, 7.797, 10.616], [10.121, 6.932, 12.042], [8.18, 1.117, 5.98], [0.695, 7.567, 5.608], [9.844, 1.242, 7.99], [0.072, 10.287, 5.787], [0.232, 5.026, 5.138], [1.672, 10.377, 9.866], [2.716, 5.594, 5.552], [6.854, 4.629, 5.833], [5.634, 1.477, 6.2], [7.288, 1.22, 8.391], [6.365, 4.815, 16.804], [9.772, 1.103, 6.338], [4.339, 8.226, 15.528], [5.046, 8.304, 6.78], [3.22, 8.6, 8.509], [5.615, 2.572, 12.961], [7.991, 7.571, 9.016], [6.85, 6.189, 6.343], [1.743, 8.919, 9.154], [0.929, 5.877, 7.566], [10.278, 2.436, 5.54], [2.219, 1.175, 10.649], [7.044, 1.832, 6.895], [1.486, 10.798, 18.008], [2.744, 3.534, 22.052], [5.122, 1.947, 18.672], [1.496, 7.026, 23.638], [5.599, 5.28, 24.062], [5.002, 5.119, 12.973], [2.618, 10.577, 19.834], [0.349, 5.277, 24.064], [1.496, 3.528, 23.638], [3.928, 1.874, 20.378], [7.994, 3.528, 22.052], [6.652, 1.588, 19.965], [9.194, 7.119, 18.459], [9.408, 8.776, 22.534], [6.746, 3.528, 23.638], [3.781, 3.503, 18.271], [2.473, 3.551, 19.907], [0.352, 8.777, 24.058], [4.158, 8.78, 22.534], [5.273, 10.53, 22.248], [8.538, 1.67, 16.38], [5.049, 5.259, 18.245], [0.468, 6.186, 14.714], [0.351, 1.779, 24.061], [7.993, 7.031, 22.051], [9.211, 8.788, 20.405], [1.269, 5.34, 20.184], [5.212, 8.661, 18.689], [2.792, 5.282, 24.01], [7.906, 7.185, 19.985], [0.022, 7.025, 22.248], [2.933, 9.041, 15.661], [3.855, 5.288, 20.311], [1.457, 8.799, 19.791], [7.943, 10.497, 19.861], [6.699, 8.9, 20.063], [0.024, 3.529, 22.248], [2.742, 10.528, 22.05], [5.119, 8.354, 14.072], [9.409, 5.276, 22.535], [9.142, 1.779, 20.405], [8.751, 3.511, 18.356], [7.917, 3.652, 16.5], [4.234, 10.565, 18.548], [8.043, 1.782, 24.01], [1.495, 10.527, 23.635], [-0.029, 8.739, 18.44], [1.474, 1.727, 20.197], [9.743, 4.924, 16.7], [9.409, 1.779, 22.534], [5.6, 1.778, 24.063], [6.744, 7.029, 23.637], [7.759, 3.337, 20.066], [2.793, 8.778, 24.008], [2.556, 6.961, 19.871], [2.792, 1.78, 24.003], [6.276, 6.703, 18.986], [8.04, 5.28, 24.006], [4.158, 5.28, 22.535], [8.891, 5.255, 20.324], [8.044, 8.779, 24.01], [7.992, 10.53, 22.052], [-0.167, 5.26, 18.688], [5.272, 3.529, 22.249], [2.743, 7.029, 22.051], [5.601, 8.781, 24.061], [6.047, 3.888, 19.327], [0.02, 10.528, 22.248], [1.205, 6.756, 18.068], [4.16, 1.778, 22.532], [6.746, 10.529, 23.639], [5.272, 7.031, 22.247], [8.837, 4.267, 14.605], [8.691, 3.854, 12.578], [1.638, 7.247, 16.005], [8.097, 1.915, 12.543], [0.957, 3.573, 18.439], [7.609, 7.484, 13.162], [3.643, 6.692, 15.396], [9.898, 0.632, 12.262], [7.114, 9.284, 13.702], [8.799, 9.741, 13.273], [3.912, 8.699, 20.359], [3.053, 3.261, 12.942], [0.885, 3.634, 14.96], [0.001, 1.754, 18.646], [0.288, 0.957, 14.24], [3.841, 7.024, 18.313], [1.684, 2.276, 13.893], [6.903, 10.396, 17.976], [3.914, 6.722, 13.256], [9.427, 10.462, 18.48], [1.454, 10.512, 15.912], [2.738, 1.492, 15.135]]}, "run_times": ["melt and quench of 2 cells with the learned potential PET-MAD, 64 runs (166 atoms): 2,047 to 6,101 s each on 4 vCPUs (AMD EPYC, Intel Xeon).", "r²SCAN relaxation, 128 runs (166 atoms): 127 to 1,337 s each on 16 vCPUs (AMD EPYC, Intel Xeon).", "HSE06 single point, 4 runs (166 atoms): 655 to 1,292 s each on 16 vCPUs (AMD EPYC, Intel Xeon)."]}